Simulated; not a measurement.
{"formula": "BiCuOSe", "space_group": "P4/nmm", "property": "the elastic constants, and the bulk, shear and Young's moduli", "method": {"name": "small strains, starting from the crystal as relaxed in vdW-DF-cx", "program": "VASP 6.6.1", "run_in": "vdW-DF-cx", "as_run": ["VASP strained the relaxed crystal, in vdW-DF-cx."], "in_general": "The cell is strained slightly along each independent direction, its atoms are relaxed, and the elastic constants are read from the stresses, in the ground state's own method and magnetic order. The moduli are Hill's means for a dense polycrystal at 0 K. They say how a perfect crystal gives at first, and nothing of when it yields or breaks. Our DFT code, VASP or ABINIT gives the forces and stresses, and our own scripts fit the constants to them. Outside our DFT code they also relax the atoms, and they correct VASP's stress for its cutoff."}, "notes": ["VASP strained the relaxed crystal, in vdW-DF-cx."], "structure": {"origin_choice": 2, "cell": {"a": 3.912, "c": 8.909}, "sites": [["Bi", "2c", 0.25, 0.25, 0.358], ["Cu", "2a", 0.75, 0.25, 0], ["O", "2b", 0.75, 0.25, 0.5], ["Se", "2c", 0.25, 0.25, 0.8246]], "relaxed_in": "vdW-DF-cx", "starting_structure": "a calculated one from the Materials Project"}, "values": {"bulk_modulus_in_GPa": 87, "shear_modulus_in_GPa": 35, "Young's_modulus_in_GPa": 93}, "notes_on_the_results": {"notes": ["Elastic constants in GPa (atoms relaxed under strains of about 1%, x along a and y in the plane of a and b): C₁₁ = 151, C₁₂ = 70.9, C₁₃ = 65.1, C₃₃ = 99.0, C₄₄ = 34.0, C₆₆ = 45.9.", "A polycrystal, by Hill's mean: bulk modulus 86.9 GPa, shear modulus 35.3 GPa, Young's modulus 93.2 GPa, Poisson's ratio 0.32."]}, "run_times": {"this_calculation": ["The learned potential PET-OMat, finite-difference Hessian to precondition DFT's relaxation, 5 runs (8 atoms): 7 to 10 s each on 4 vCPUs (Intel Xeon), summing to 41 s.", "VASP, vdW-DF-cx relaxation in a fixed cell for the elastic constants, 5 runs (8 atoms, 2,312 k-points): from 5.2 min (2 steps) to 46 min (3 steps) on 16 vCPUs (AMD EPYC), summing to 1.9 h.", "VASP, vdW-DF-cx single point for the elastic constants (8 atoms, 2,312 k-points): 3.2 min on 16 vCPUs (Intel Xeon).", "Together these used 31 vCPU-hours."]}}